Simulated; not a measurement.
{"formula": "C16H9NO2S", "space_group": "P-1", "property": "effective masses", "method": {"name": "r²SCAN+rVV10 without spin–orbit coupling or phonons, as the bare bands' conductivity masses, averaged over each edge's carriers at 300 K", "program": "The DFT code and BoltzTraP2 26.3.1"}, "notes": ["A carrier's mass is the harmonic mean over directions.", "The distance to the next band is the least at one k-point, among the states within 0.1 eV of the edge.", "Coordinates of k are in the reciprocal axes of the conventional cell.", "The remaining notes are on the crystal's structure and ground state.", "In a crystal of molecules, the gap in r²SCAN+rVV10 was typically 35 to 45% narrower than by G₀W₀ in our tests."], "caution": "Some of these results are doubtful; see the notes after them.", "structure": {"cell": {"a": 8.013, "b": 8.649, "c": 9.007, "alpha": 92.31, "beta": 82.42, "gamma": 82.64}, "sites": [["C", "2i", 0.009, 0.1546, 0.2815], ["C", "2i", 0.0371, 0.7362, 0.9549], ["C", "2i", 0.0846, 0.7426, 0.8001], ["C", "2i", 0.105, 0.1648, 0.974], ["C", "2i", 0.1368, 0.6255, 0.0364], ["C", "2i", 0.1506, 0.0567, 0.2097], ["C", "2i", 0.1979, 0.0617, 0.0559], ["C", "2i", 0.2658, 0.4759, 0.2261], ["C", "2i", 0.2804, 0.4373, 0.4993], ["C", "2i", 0.3247, 0.4297, 0.0778], ["C", "2i", 0.3316, 0.3976, 0.3463], ["C", "2i", 0.3557, 0.3545, 0.6065], ["C", "2i", 0.4546, 0.2969, 0.0377], ["C", "2i", 0.4592, 0.2707, 0.3042], ["C", "2i", 0.4658, 0.8144, 0.5886], ["C", "2i", 0.4827, 0.2286, 0.562], ["H", "2i", 0.0284, 0.8489, 0.5984], ["H", "2i", 0.1454, 0.1701, 0.8546], ["H", "2i", 0.1962, 0.6669, 0.7467], ["H", "2i", 0.1809, 0.5347, 0.5318], ["H", "2i", 0.2249, 0.9759, 0.2724], ["H", "2i", 0.3082, 0.9855, 0.0009], ["H", "2i", 0.3192, 0.3875, 0.7249], ["H", "2i", 0.3685, 0.9122, 0.6254], ["H", "2i", 0.4596, 0.835, 0.3525], ["O", "2i", 0.4845, 0.7755, 0.8426], ["O", "2i", 0.4869, 0.7561, 0.0872], ["N", "2i", 0.2522, 0.5137, 0.9731], ["S", "2i", 0.1108, 0.6332, 0.234]], "relaxed_in": "r²SCAN+rVV10", "starting_structure": "a measured one from the Crystallography Open Database"}, "values": {"electron_mass_mₑ": 2.3, "electron_masses_by_direction_mₑ": {"at 22° from [01−1]": 1.6, "at 21° from [1−10]": 2.1, "at 18° from [111]": 6.0}, "electron_density_of_states_mass_mₑ": 2.5, "effective_density_of_conduction_states_at_300_K_per_cm3": 9.7e+19, "conduction_bottom_at": "zone-boundary point k = (0, 0.5, 0)", "distance_to_the_next_conduction_band_eV": 0.34, "hole_mass_mₑ": 3.7, "hole_masses_by_direction_mₑ": {"at 7° from [101]": 1.6, "at 15° from [10−1]": 8.9, "at 8° from the normal to the ac plane": 15}, "hole_density_of_states_mass_mₑ": 4.0, "effective_density_of_valence_states_at_300_K_per_cm3": 2e+20, "valence_top_at": "zone-boundary point k = (0.5, 0.5, 0)", "distance_to_the_next_valence_band_eV": 0.19}, "ground_state": {"method": "r²SCAN+rVV10", "program": "dft", "energy_above_hull_meV_per_atom": 226, "magnetic_order": "none"}, "notes_on_the_results": {"notes": ["The remaining notes are on the crystal's structure and ground state.", "Its volume ends 6% smaller than in the measured structure from which it began. The calculation leaves out thermal and zero-point expansion."], "on_the_method": {"known_error": "We have no test on crystals of molecules or on bands as narrow as its holes', whose masses depend strongly on the functional, and whose real carriers often hop as small polarons."}}, "run_times": {"this_property": ["r²SCAN+rVV10 single point with band energies, 5 runs (58 atoms, 16 k-points): from 27 s (bands at 27 k-points) to 94 s (bands at 320 k-points) on 16 vCPUs (Intel Xeon), summing to 5.3 min.", "BoltzTraP2, band interpolation and Boltzmann transport (58 atoms, 4 bands, 333 irreducible k-points): 6 s on 4 vCPUs (AMD EPYC).", "Together these used 85 vCPU-minutes."]}}